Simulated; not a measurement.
{"formula": "Ba2Ir3O9", "space_group": "I23", "property": "altermagnetism and spin splitting", "method": {"name": "r²SCAN", "program": "dft", "known_error": "Its classing of a given order agreed with a second analysis for all 137 antiferromagnets in our tests, so it is as sure as the calculated order and structure."}, "notes": ["These values belong to the calculated collinear order, which may well not be the real one, and another order would have others.", "The values leave out spin–orbit coupling.", "The remaining notes are on the crystal's structure and ground state.", "Without a U, r²SCAN can turn an insulating oxide or halide with moments into a metal.", "The magnetic orders were compared without spin–orbit coupling, which is strong on Ir, and can change which is lowest.", "r²SCAN can give a metal moments that are too large, or that the real one lacks, and can choose the wrong order."], "values": {"is_altermagnet": false, "largest_spin_moment_within_a_sphere_μB": 0.33}, "structure": {"cell": {"a": 9.452}, "sites": [["Ba", "8c", 0.1893, 0.1893, 0.1893], ["Ir", "12e", 0.3433, 0.5, 0], ["O", "12d", 0.3597, 0, 0], ["O", "24f", 0.0155, 0.3425, 0.7054]], "relaxed_in": "r²SCAN", "starting_structure": "a calculated one from the Materials Project"}, "ground_state": {"method": "r²SCAN", "program": "dft", "energy_above_hull_meV_per_atom": 0, "magnetic_order": "antiferromagnetic"}, "notes_on_the_results": {"notes": ["In the calculated order, spins are parallel out to 2.96 Å, and opposed in all of the Ir–Ir pairs at 3.57 Å. The real crystal's pattern can be another.", "It isn't an altermagnet, since a translation takes one spin's atoms to the other's, which makes the two spins' bands the same at every k-point. None of the orders that were searched is one.", "The remaining notes are on the crystal's structure and ground state.", "Spin–orbit coupling takes the ground state's largest spin moment from 0.33 to 0.16 μB."]}}